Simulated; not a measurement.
{"formula": "LaCu2Al4Si", "space_group": "Pmm2", "property": "orbital make-up of the electronic states", "method": {"name": "r²SCAN, with Löwdin's projections of the states", "program": "our DFT code", "known_error": "In our tests on 61 crystals, our DFT code and VASP agreed within 0.05 eV on a centre and 1 point on a share nine times in ten, but another choice of orbitals often changes a share by 10 to 60% of itself, and typically moves a centre by 0.1 eV, or by 0.3 for an early metal's d and 0.7 for a metal's p."}, "notes": ["Our DFT code projects the states on free atoms' orbitals, made orthogonal by Löwdin's method, and our own script averages over energy, so counts and shares are approximate.", "A shell's centre is the mean energy of the middle 80% of its filled states, over all its element's atoms, and its marks are the means around their 10% and 90% points. Its count includes its share of the bonds, so a formally empty shell has one too.", "Energies are from the Fermi level, and states are counted down to −12 eV, or −17 for La 5d, Al 3p and Si 3p. A shell may have gaps between its marks, so its centre is a mean and needn't be a level. Weight in a distant band can pull a mark far out, and the centre too.", "Densities of states are of both spins, and are converged to about 5%, except beside narrow peaks and in dips. Those at the Fermi level are averaged over about 0.1 eV, so beside a steep edge they take in its tail.", "The rest of the states lies in shells that aren't named, such as most elements' outer s, or in no orbital, as between the atoms. Most metals' empty p shells aren't projected on, so their neighbours' counts and shares take in part of that weight.", "The d shell of La is wide enough to take in part of the neighbours' states, so its weight in the filled states and at the Fermi level can be too high.", "The f shell of La is empty in the free atom, so its count is mixed in from other states, and its weight in the filled states and at the Fermi level depends much on the projection."], "caution": "The crystal's structure or ground state is in some doubt; see the notes after the results.", "values": {"filled_shells": {"La 5d": {"electrons_per_atom": 2.4, "centre_eV": -2.53, "lower_mark_eV": -6.4, "upper_mark_eV": -0.5}, "La 4f": {"electrons_per_atom": 0.2, "centre_eV": -1.72, "lower_mark_eV": -4.6, "upper_mark_eV": -0.2}, "Cu 3d": {"electrons_per_atom": 9.7, "centre_eV": -4.09, "lower_mark_eV": -5.0, "upper_mark_eV": -3.0}, "Al 3p": {"electrons_per_atom": 2.2, "centre_eV": -3.4, "lower_mark_eV": -7.9, "upper_mark_eV": -0.8}, "Si 3p": {"electrons_per_atom": 3.0, "centre_eV": -3.63, "lower_mark_eV": -6.8, "upper_mark_eV": -1.0}}, "states_at_the_fermi_level_per_eV_per_atom": 0.21, "mean_states_per_eV_per_atom_in_ranges_from_the_fermi_level": {"−1.5 to 0 eV": 0.38, "−0.3 to 0 eV": 0.28, "0 to 0.3 eV": 0.17, "0 to 1.5 eV": 0.32}, "shares_at_the_fermi_level_percent": {"Al 3p": 36, "La 5d": 21, "Si 3p": 12, "Cu 3d": 8, "La 4f": 4, "the rest": 19}, "states_at_the_fermi_level_per_eV_per_atom_of_its_element": {"La 5d": 0.34, "La 4f": 0.063, "Cu 3d": 0.064, "Al 3p": 0.15, "Si 3p": 0.21}}, "structure": {"cell": {"a": 4.218, "b": 4.232, "c": 7.941}, "sites": [["La", "1a", 0, 0, 0], ["Cu", "1a", 0, 0, 0.4818], ["Cu", "1d", 0.5, 0.5, 0.1602], ["Al", "1b", 0, 0.5, 0.3188], ["Al", "1b", 0, 0.5, 0.6578], ["Al", "1c", 0.5, 0, 0.6501], ["Al", "1d", 0.5, 0.5, 0.8565], ["Si", "1c", 0.5, 0, 0.3127]], "relaxed_in": "r²SCAN", "starting_structure": "a calculated one from the Materials Project"}, "ground_state": {"method": "r²SCAN", "program": "our DFT code", "energy_above_hull_meV_per_atom": 113, "magnetic_order": "none"}, "notes_on_the_results": {"notes": ["Within 1.5 eV of the Fermi level the density of states, per eV and atom and averaged over about 0.1 eV, is highest (0.65) at +1.40 eV. Within 1.5 eV of the Fermi level it is lowest (0.17) at +0.15 eV.", "The remaining notes are on the crystal's structure and ground state.", "The crystal lies 113 meV per atom above another structure of this formula, one built by analogy with a form of LaAu₂Al₄Si, in space group P4/nmm."]}, "run_times": {"this_property": ["Our DFT code, r²SCAN single point with density of states (8 atoms, 405 k-points, 2,304-point k-mesh for the density of states): 27 s on 16 vCPUs (AMD EPYC)."]}}